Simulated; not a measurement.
{"formula": "CoIr", "space_group": "P-6m2", "property": "plasma frequency and Fermi velocity", "method": {"name": "r²SCAN", "program": "The DFT code and BoltzTraP2 26.3.1", "known_error": "In our tests on 28 metals, its plasma frequencies missed the measured ones by 13% in the median and were mostly too high, most of all in the magnets Fe and FeSn, at 1.7 and 2.6 times the measured."}, "notes": ["BoltzTraP2 interpolated the bands from 549 irreducible k-points. The sums over the Fermi surface are at 300 K, without spin–orbit coupling. The plasma frequency is Drude's, unscreened. All electrons are taken to have one mean free path λ, which isn't calculated. Correlations that make electrons heavier are left out.", "These are the figures of the magnetic order that is given, and can change much with that order.", "The remaining notes are on the crystal's structure and ground state.", "r²SCAN puts the magnetic metals Cr, Fe and Co too low in energy beside many of their compounds, so one that has been made can seem unstable, most of all where that element is among its competing phases.", "r²SCAN can give a metal moments that are too large, or that the real one lacks, and can choose the wrong order."], "values": {"plasma_frequency_eV": 6.29, "rms_fermi_velocity_1e5_m_per_s": 5.21, "resistivity_times_mean_free_path_1e-16_ohm_m2": 7.29, "lowest_plasma_frequency_eV": 5.24, "highest_plasma_frequency_eV": 6.75, "resistivity_times_mean_free_path_along_best_axis_1e-16_ohm_m2": 7.28, "resistivity_times_mean_free_path_along_worst_axis_1e-16_ohm_m2": 7.3, "spin_polarisation_of_current_percent": 17}, "structure": {"cell": {"a": 2.668, "c": 4.183}, "sites": [["Co", "1a", 0, 0, 0], ["Ir", "1d", "1/3", "2/3", 0.5]], "relaxed_in": "r²SCAN", "starting_structure": "a calculated one from the Materials Project"}, "ground_state": {"method": "r²SCAN", "program": "dft", "energy_above_hull_meV_per_atom": 11, "magnetic_order": "ferromagnetic"}, "notes_on_the_results": {"notes": ["The plasma frequency is 6.75 eV in the ab plane and 5.24 along c, with a root mean square of 6.29.", "The resistivity times λ is 7.28 × 10⁻¹⁶ Ω m² in the ab plane and 7.30 along c, with a harmonic mean of 7.29.", "The mean plasma frequency is 4.82 eV for the majority spin and 4.04 eV for the minority spin, which add in squares. In these sums the two spins have 0.20 and 0.52 states per eV and atom, with root-mean-square velocities of 7.57 and 3.94 × 10⁵ m/s. With one relaxation time, the current's spin polarisation is 17%, in favour of the majority spin."]}, "run_times": {"this_property": ["r²SCAN single point with band energies, 3 runs (2 atoms, 10,000 k-points, spin-polarised): from 30 s (bands at 320 k-points) to 34 s (bands at 549 k-points) on 4 vCPUs (AMD EPYC), summing to 96 s.", "BoltzTraP2, band interpolation and Boltzmann transport, 2 runs (2 atoms, 9 bands): 18 s (198 irreducible k-points) and 21 s (549 irreducible k-points) on 4 vCPUs (Intel Xeon).", "Together these used 9.0 vCPU-minutes."]}}